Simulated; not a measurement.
{"formula": "La5AlTe4", "space_group": "I4/m", "property": "orbital make-up of the electronic states", "method": {"name": "r²SCAN+rVV10, with Löwdin's projections of the states", "program": "our DFT code", "known_error": "In our tests on 61 crystals, our DFT code and VASP agreed within 0.05 eV on a centre and 1 point on a share nine times in ten, but another choice of orbitals often changes a share by 10 to 60% of itself, and typically moves a centre by 0.1 eV, or by 0.3 for an early metal's d and 0.7 for a metal's p."}, "notes": ["Our DFT code projects the states on free atoms' orbitals, made orthogonal by Löwdin's method, and our own script averages over energy, so counts and shares are approximate.", "A shell's centre is the mean energy of the middle 80% of its filled states, over all its element's atoms, and its marks are the means around their 10% and 90% points. Its count includes its share of the bonds, so a formally empty shell has one too.", "Energies are from the Fermi level, and states are counted down to −12 eV, or −17 for La 5d, Al 3p, Te 5s and Te 5p. A shell may have gaps between its marks, so its centre is a mean and needn't be a level. Weight in a distant band can pull a mark far out, and the centre too.", "Densities of states are of both spins, and are converged to about 5%, except beside narrow peaks and in dips. Those at the Fermi level are averaged over about 0.1 eV, so beside a steep edge they take in its tail.", "The rest of the states lies in shells that aren't named, such as most elements' outer s, or in no orbital, as between the atoms. Most metals' empty p shells aren't projected on, so their neighbours' counts and shares take in part of that weight.", "The d shell of La is wide enough to take in part of the neighbours' states, so its weight in the filled states and at the Fermi level can be too high.", "The f shell of La is empty in the free atom, so its count is mixed in from other states, and its weight in the filled states and at the Fermi level depends much on the projection.", "These states are calculated without spin–orbit coupling, which would split Te 5p."], "values": {"filled_shells": {"La 5d": {"electrons_per_atom": 2.1, "centre_eV": -2.59, "lower_mark_eV": null, "upper_mark_eV": -0.4}, "La 4f": {"electrons_per_atom": 0.2, "centre_eV": -2.03, "lower_mark_eV": -4.1, "upper_mark_eV": -0.2}, "Al 3p": {"electrons_per_atom": 2.3, "centre_eV": -0.84, "lower_mark_eV": -1.9, "upper_mark_eV": -0.4}, "Te 5s": {"electrons_per_atom": 1.6, "centre_eV": -12.04, "lower_mark_eV": -12.3, "upper_mark_eV": -11.8}, "Te 5p": {"electrons_per_atom": 4.4, "centre_eV": -3.77, "lower_mark_eV": -4.7, "upper_mark_eV": -3.1}}, "states_at_the_fermi_level_per_eV_per_atom": 0.44, "mean_states_per_eV_per_atom_in_ranges_from_the_fermi_level": {"−1.5 to 0 eV": 0.53, "−0.3 to 0 eV": 0.39, "0 to 0.3 eV": 0.57, "0 to 1.5 eV": 1.59}, "shares_at_the_fermi_level_percent": {"La 5d": 67, "La 4f": 13, "Al 3p": 9, "Te 5p": 5, "the rest": 5}, "states_at_the_fermi_level_per_eV_per_atom_of_its_element": {"La 5d": 0.6, "La 4f": 0.11, "Al 3p": 0.4, "Te 5s": 0.003, "Te 5p": 0.06}}, "structure": {"cell": {"a": 10.232, "c": 6.456}, "sites": [["La", "2a", 0, 0, 0], ["La", "8h", 0.2097, 0.4025, 0], ["Al", "2b", 0, 0, 0.5], ["Te", "8h", 0.0966, 0.6974, 0]], "relaxed_in": "r²SCAN+rVV10", "starting_structure": "a calculated one from the Alexandria database"}, "ground_state": {"method": "r²SCAN+rVV10", "program": "our DFT code", "energy_above_hull_meV_per_atom": 16, "magnetic_order": "none"}, "notes_on_the_results": {"notes": ["Part of La 5d lies far down, among the s bands, which pull its lower mark down to −7.2 eV, so that isn't given as a value.", "Within 1.5 eV of the Fermi level the density of states, per eV and atom and averaged over about 0.1 eV, is highest (8.49) at the upper end of that range. Unaveraged, it is under 0.002, as in a gap or a very light band, from about −2.68 to −1.23 eV."]}, "run_times": {"this_property": ["Our DFT code, r²SCAN+rVV10 single point with density of states (10 atoms, 7×7×7 k-mesh, 12×12×12 k-mesh for the density of states): 61 s on 16 vCPUs (AMD EPYC)."]}}